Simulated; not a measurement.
{"formula": "Co3Sn2S2", "space_group": "R-3m", "property": "surface energy and work function", "of": {"face": "(0 0 0 1)", "termination": "half a plane of Sn, with S at 0.69 Å beneath it as cut"}, "method": {"name": "r²SCAN on a slab", "program": "dft", "known_error": "In our r²SCAN tests on four faces of Fe and Ni, work functions were 0.25 to 1.0 eV too low, and Fe's mean surface energy matched measurement; other magnets' are untested."}, "notes": ["Those differ slightly, which adds to the error of any difference between the runs, and can by itself fail a check.", "The surface stress is rough: in our test on one face of a metal, it went from 0.8 to 1.9 N/m with the mesh and the thickness.", "The moments are sizes, for each element's outermost atoms, however deep those lie. Each is within a sphere whose radius is about 0.4 of its atom's shortest bond, so a change in that bond at the face changes the value by that alone.", "The cut leaves half of one plane on each side, and a face that ends in a whole plane can have very different values.", "The slab is bare and stoichiometric. A learned potential (PET-OMat) chose its cut and starting positions, from which r²SCAN relaxed it. A reconstruction may have been missed, and no other thickness was tried.", "The values leave out spin–orbit coupling.", "The remaining notes are on the crystal's structure and ground state.", "r²SCAN can give a metal moments that are too large, or that the real one lacks, and can choose the wrong order.", "r²SCAN puts the magnetic metals Cr, Fe and Co too low in energy beside many of their compounds, so this crystal's energy above the hull may be too high."], "caution": "Some of these results are doubtful; see the notes after them.", "structure": {"cell": {"a": 5.362, "c": 13.012}, "sites": [["Co", "9d", 0.5, 0, 0.5], ["Sn", "3a", 0, 0, 0], ["Sn", "3b", 0, 0, 0.5], ["S", "6c", 0, 0, 0.2805]], "relaxed_in": "r²SCAN", "starting_structure": "a measured one from the Crystallography Open Database", "slab": {"atoms": 42, "thickness_A": 13.0, "surface_cell": {"a": 5.36, "b": 9.29, "gamma": 90.0}}}, "values": {"surface_energy_J_per_m2": 0.64, "work_function_eV": 4.93, "tensile_surface_stress_averaged_over_directions_N_per_m": 2.0, "outer_atoms_move_out_from_slab_middle_A": {"Sn": -0.01}, "moment_within_spheres_of_topmost_atoms_μB": {"Co": 0.4}, "their_moment_within_spheres_in_the_crystal_μB": {"Co": 0.44}}, "ground_state": {"method": "r²SCAN", "program": "dft", "energy_above_hull_meV_per_atom": 20, "magnetic_order": "ferromagnetic", "kind_of_order_is_decided_in_this_method": false}, "notes_on_the_results": {"notes": ["The slab was started in the crystal's magnetic order, and no other was tried, but the spins of some Co atoms near a face turned over.", "The cut breaks 12.1 Co–Sn (2.66 Å) and 8.0 Sn–S (2.86 Å) bonds per nm², besides 12.1 Sn–S (3.17 Å) contacts, for the two new faces together.", "Another cut of this face gives 0.7 J/m², as the mean of its two sides.", "The remaining notes are on the crystal's structure and ground state.", "The magnetic order is undecided, since the lowest states are too close to rank with confidence."]}, "run_times": {"this_property": ["The learned potential PET-OMat, first guess at the structure, which DFT may not use (7 atoms): 10 s on 4 vCPUs (AMD EPYC).", "The learned potential PET-OMat, screening and relaxations of candidate slabs, 3 runs (at most 96 atoms): from 51 s (1 face) to 3.1 min (12 faces) on 16 vCPUs (AMD EPYC), summing to 5.0 min.", "r²SCAN relaxation in a fixed cell, 3 runs (spin-polarised, cell with vacuum): from 26 s (21 atoms, 49 k-points, 4 steps) to 2.4 min (42 atoms, 28 k-points, 6 steps) on 16 vCPUs (AMD EPYC), summing to 4.5 min.", "r²SCAN single point, 7 runs (spin-polarised): from 26 s (21 atoms, 121 k-points, cell with vacuum) to 4.3 min (42 atoms, 66 k-points, cell with vacuum) on 16 vCPUs, summing to 13 min.", "r²SCAN single point (7 atoms, 1,815 k-points, spin-polarised): 94 s on 4 vCPUs (Intel Xeon Platinum 8488C).", "r²SCAN relaxation in a fixed cell, with its SCF unconverged (42 atoms, 28 k-points, spin-polarised, cell with vacuum): 16 min on 16 vCPUs (AMD EPYC).", "r²SCAN relaxation in a fixed cell (42 atoms, 28 k-points, spin-polarised, cell with vacuum, 5 steps): 5.5 min on one H100 GPU.", "r²SCAN relaxation in a fixed cell (21 atoms, 49 k-points, spin-polarised, cell with vacuum, 8 steps): 13 min on 16 vCPUs (AMD EPYC).", "r²SCAN single point, 2 runs (spin-polarised, cell with vacuum): 4.8 min (21 atoms, 121 k-points) and 45 min (42 atoms, 66 k-points) on 16 vCPUs.", "Together these used 27 vCPU-hours and 5.5 min of an H100.", "These runs were for 5 cuts of its faces together."]}}